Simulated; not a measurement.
{"formula": "RbHg2Se2I", "space_group": "Cmcm", "property": "relaxed structure and formation energy", "method": {"name": "r²SCAN+rVV10", "program": "dft", "known_error": "On layered crystals in our tests, it missed measured formation enthalpies by 0.08 eV per atom and volumes by 1.9% on average. Its competing phases and elements may have used any of our builds. Put on one zero, their energies agreed within 0.13 meV per atom in nine of ten, but about one magnetic run in fifty ended in another state."}, "notes": ["The values with spin–orbit coupling rest on a further run, with no atom moved. All the others leave it out.", "The hull is built from a list of measured and predicted phases of these elements, in the same method. Most of those were relaxed by a learned potential and then loosely by DFT, which in a few left the potential's cell as it was.", "Our list of phases has no other structure of this formula, so none was compared.", "The gap in r²SCAN+rVV10 is typically 20 to 30% too narrow, by our tests."], "values": {"formation_energy_eV_per_atom": -0.661, "energy_above_hull_meV_per_atom": 78, "cohesive_energy_eV_per_atom": 2.19, "band_gap_eV": 2.35, "gap_is_direct": false, "least_direct_gap_eV": 2.57, "density_g_per_cm3": 5.7, "volume_Å3_per_atom": 37.45, "magnetic_order": "none", "formation_energy_with_spin_orbit_eV_per_atom": -0.661, "band_gap_with_spin_orbit_eV": 2.34, "least_direct_gap_with_spin_orbit_eV": 2.5, "dimensions_of_bonding": 2, "is_polar": false, "nearest_neighbours_Å": {"Hg–Se": 2.48, "Rb–Se": 3.37, "Rb–I": 3.6}, "neighbours": {"Rb": "2 Se at 3.37 Å and 4 I (1 at 3.60 and 3 at 3.63 Å) [RbSe₂I₄ octahedron, angles 78 to 102°]", "Hg": "2 Se at 2.48 Å (172° apart) [2 more Se at 3.42 Å]", "Se": "2 Hg at 2.48 Å (92° apart) and 1 Rb at 3.37 Å", "I": "4 Rb (1 at 3.60 and 3 at 3.63 Å)"}, "shortest_distances_of_other_pairs_Å": {"Hg–Hg": 3.55}, "lowest_mixture_of_other_formulas": [{"formula": "HgSe", "space_group": "P3_221", "share_of_atoms": 0.667, "formation_energy_eV_per_atom": -0.254, "structure_is_from": "the Materials Project"}, {"formula": "RbI", "space_group": "Fm-3m", "share_of_atoms": 0.333, "formation_energy_eV_per_atom": -1.71, "structure_is_from": "the Materials Project"}], "energy_above_that_mixture_meV_per_atom": 78}, "structure": {"cell": {"a": 17.48, "b": 7.237, "c": 7.105}, "sites": [["Rb", "4c", 0, 0.1968, 0.25], ["Hg", "8e", 0.3184, 0, 0], ["Se", "8g", 0.1909, 0.2624, 0.25], ["I", "4c", 0, 0.6987, 0.25]], "relaxed_in": "r²SCAN+rVV10", "before_relaxation": {"source": "a calculated one from the Alexandria database", "space_group": "P2_1/m", "cell": {"a": 7.334, "b": 7.252, "c": 10.13, "beta": 108.27}, "sites": [["Rb", "2e", 0.2373, 0.25, 0.0173], ["Hg", "4f", 0.299, 0.5048, 0.6333], ["Se", "2e", 0.0733, 0.25, 0.6441], ["Se", "2e", 0.47, 0.25, 0.3875], ["I", "2e", 0.7616, 0.25, 0.0676]]}}, "notes_on_the_results": {"notes": ["DFT reaches this structure both by itself and after a learned potential has taken the relaxation's first steps. No distortion of lower symmetry was looked for, except any that an order of spins or orbitals brings, so the crystal may be unstable against one.", "The crystal's relaxation began in space group P2_1/m with 12 atoms in the primitive cell, and ended within 0.03 Å of the higher symmetry of space group Cmcm.", "The strongest bonds, judged by their lengths, form layers, and the shortest contact between those is Hg–Se at 3.42 Å.", "The formation energy is relative to bcc Rb, solid Hg, trigonal Se and solid I₂.", "The HgSe in the mixture lies 24 meV per atom below its usual form, which is in space group F-43m (COD 9000047).", "No moments survive from a start with parallel spins.", "The band gap is indirect, from a point near k = (0.94, 0.39, 0) to Γ. The least direct gap lies at Γ. Here k is in the reciprocal axes of the conventional cell."]}, "run_times": {"relaxation_and_ground_state": ["The learned potential PET-MAD, first guess at the structure, which DFT may not use (12 atoms): 13 s on 4 vCPUs (AMD EPYC).", "r²SCAN+rVV10 single point, 3 runs (12 atoms): from 19 s (16 k-points) to 49 s (24 k-points, spin-polarised) on 4 vCPUs (Intel Xeon), summing to 1.7 min.", "r²SCAN+rVV10 relaxation, 4 runs (12 atoms): from 7 s (24 k-points, 2 steps) to 27 s (100 k-points, 2 steps) on 16 vCPUs (Intel Xeon), summing to 69 s.", "r²SCAN+rVV10 relaxation (12 atoms, 12 k-points, 9 steps): 44 s on 4 vCPUs (Intel Xeon).", "r²SCAN+rVV10 single point with band energies, 2 runs (12 atoms, 24 k-points): 9 s (bands at 31 k-points) and 16 s (bands at 76 k-points) on 16 vCPUs (Intel Xeon).", "r²SCAN+rVV10 single point with band energies (12 atoms, 24 k-points, bands at 17 k-points): 11 s on 4 vCPUs (AMD EPYC).", "r²SCAN+rVV10+SOC single point with band energies (12 atoms, 16 k-points, bands at 14 k-points): 23 s on 16 vCPUs (Intel Xeon).", "Together these used 42 vCPU-minutes."]}}